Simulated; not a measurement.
{"formula": "AgAlCl5", "space_group": "C2/c", "property": "orbital make-up of the electronic states", "method": {"name": "r²SCAN+rVV10, with Löwdin's projections of the states", "program": "our DFT code", "known_error": "In our tests on 61 crystals, our DFT code and VASP agreed within 0.05 eV on a centre and 1 point on a share nine times in ten, but another choice of orbitals often changes a share by 10 to 60% of itself, and typically moves a centre by 0.1 eV, or by 0.3 for an early metal's d and 0.7 for a metal's p."}, "notes": ["Our DFT code projects the states on free atoms' orbitals, made orthogonal by Löwdin's method, and our own script averages over energy, so counts and shares are approximate.", "A shell's centre is the mean energy of the middle 80% of its filled states, over all its element's atoms, and its marks are the means around their 10% and 90% points. Its count includes its share of the bonds, so a formally empty shell has one too.", "Energies are from the valence-band top, and states are counted down to −12 eV, or −17 for Al 3p and Cl 3p. A shell may have gaps between its marks, so its centre is a mean and needn't be a level. Weight in a distant band can pull a mark far out, and the centre too.", "The shares of the highest filled and the lowest empty state are means over any states that are degenerate with them. Those within 0.3 eV can differ, since a flatter band nearby can outweigh that state.", "The rest of the states lies in shells that aren't named, such as most elements' outer s, or in no orbital, as between the atoms. Most metals' empty p shells aren't projected on, so their neighbours' counts and shares take in part of that weight.", "The remaining notes are on the crystal's structure and ground state.", "r²SCAN+rVV10 can choose the wrong magnetic order, or give one to a crystal that really has none."], "caution": "The crystal's structure or ground state is in some doubt; see the notes after the results.", "structure": {"cell": {"a": 9.049, "b": 10.161, "c": 8.642, "beta": 111.03}, "sites": [["Ag", "4a", 0, 0, 0], ["Al", "4e", 0, 0.3262, 0.25], ["Cl", "4e", 0, 0.8937, 0.25], ["Cl", "8f", 0.1398, 0.2031, 0.1477], ["Cl", "8f", 0.1647, 0.4366, 0.4441]], "relaxed_in": "r²SCAN+rVV10", "starting_structure": "a calculated one from the Alexandria database"}, "values": {"filled_shells": {"Ag 4d": {"electrons_per_atom": 9.5, "centre_eV": -3.15, "lower_mark_eV": -4.7, "upper_mark_eV": -1.2}, "Al 3p": {"electrons_per_atom": 1.4, "centre_eV": null, "lower_mark_eV": null, "upper_mark_eV": -2.1}, "Cl 3p": {"electrons_per_atom": 5.4, "centre_eV": -2.19, "lower_mark_eV": -4.5, "upper_mark_eV": -0.8}}, "shares_within_0.3_eV_of_the_valence_band_top_percent": {"Cl 3p": 69, "Ag 4d": 28, "the rest": 2}, "shares_within_0.3_eV_of_the_conduction_band_bottom_percent": {"Cl 3p": 61, "Ag 4d": 35, "Al 3p": 1, "the rest": 3}, "shares_of_the_highest_filled_state_percent": {"Cl 3p": 71, "Ag 4d": 26, "the rest": 2}, "shares_of_the_lowest_empty_state_percent": {"Cl 3p": 61, "Ag 4d": 36, "the rest": 3}}, "ground_state": {"method": "r²SCAN+rVV10", "program": "our DFT code", "energy_above_hull_meV_per_atom": 32, "magnetic_order": "antiferromagnetic"}, "notes_on_the_results": {"notes": ["Part of Al 3p lies far down, among the s bands, which pull its lower mark down to −14.9 eV, and can pull its centre too, which comes out at −7.93 eV, so neither is given as a value.", "The remaining notes are on the crystal's structure and ground state.", "In r²SCAN+rVV10, a gap as narrow as this crystal's is often half the real one, or less."]}, "run_times": {"this_property": ["Our DFT code, r²SCAN+rVV10 single point with density of states (28 atoms, 48 k-points, 294-point k-mesh for the density of states, spin-polarised): 6.0 min on 16 vCPUs (Intel Xeon)."]}}